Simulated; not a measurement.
{"material": "amorphous Zr₀.₈Sc₀.₂O₁.₁₆N₀.₅ on GaN", "family": "amorphous insulators on GaN and silicon carbide", "design": {"channel": "GaN", "host": "Zr", "guest": "Sc", "share": 0.2, "nitrogen": 0.3}, "what": "one periodic stack of partly crystallised Zr₀.₈Sc₀.₂O₁.₁₆N₀.₅ and GaN(0001), with two interfaces", "formula": "Ga120Sc8Zr32H18N142O52", "method": "Quenched from the melt with the learned potential PET-MAD, and partly relaxed in r²SCAN with the channel's inner planes held. The barriers use this stack's line-up, HSE06 edges for the channel, and dielectric-dependent PBE0 edges for the vibrating glass. The channel is two mirrored halves, whose backs are capped with hydrogen and face each other across a gap.", "check_against_measurements": {"summary": "Barriers for holes were compared with 18 photoemission values from three groups, mostly of simple oxides on GaN. A change of insulator within one group's values was 0.63 eV off, against 1.03 eV for predicting no change, but among the metal oxides alone it was hardly better than predicting no change. Barriers for electrons failed the same check (1.6 eV off, no better than no change), and oxynitrides, the interface's own dipole and the other properties are unchecked.", "properties": {"barrier for holes": {"bar": "missed, with an error in a change of 0.63 eV, where 0.5 was allowed and predicting no change gives 1.03", "least_change_taken_as_resolved": "0.65 eV"}}, "failed": {"barrier for electrons": "an error in a change of 1.63 eV, against a bar of 0.50 and 1.60 for predicting no change"}}, "known_limit": "Against 12 measured cases on GaN and SiC, ten of this method's conduction edges were within about 0.8 eV, as often high as low. MgO's was about 3 eV too low, and that of an oxide of Al and Ti 1.5 eV too high. So a change in the barrier for electrons between insulators was no better than predicting none.", "caveats": ["By our own rule, a cell is partly crystallised if its cations' strongest Bragg peak is over half a perfect crystal's. Glassy ones have 0.15 to 0.4 of it, and some lie between.", "The hybrid's gaps of these glasses can miss those of real films by about 2 eV either way. Silica's is 9.9 eV against a measured 8.9 (Afanas'ev and Stesmans, 2000), and MgO's barriers on GaN are 2.3 eV for holes and 0.1 for electrons, against a measured 1.2 and 2.8 (Supardan and colleagues, 2019)."], "against_photoemission": "This very pair wasn't compared. In the check's ZrO₂ on GaN, the insulator's conduction edge over the channel's valence edge is 0.32 eV below one group's measured value, and the barrier for holes is 0.75 eV above one group's measured value. Nitrogen moves the valence edge, and this design may miss by another amount.", "quench_ps": 13.8, "partly_crystallised": true, "strongest_bragg_peak_of_the_cations": 0.586, "barriers_ev": {"electrons": 0.767, "holes": -0.076}, "r2scan_gap_at_one_k_point_ev": 2.239, "largest_force_left_ev_angstrom": 0.082, "structure_from_learned_potential": {"lattice_angstrom": [[9.567, 5.524, 0.0], [-9.567, 5.524, 0.0], [0.0, 0.0, 44.74]], "sites_fractional": [["Ga", 0.9995, 0.5057, 0.625], ["Ga", 0.1563, 0.832, 0.6283], ["Ga", 0.997, 0.0016, 0.6265], ["Ga", 0.1589, 0.3332, 0.6264], ["Ga", 0.3285, 0.672, 0.6276], ["Ga", 0.3309, 0.1729, 0.6282], ["Ga", 0.4916, 0.5031, 0.6273], ["Ga", 0.6646, 0.8398, 0.6265], ["Ga", 0.4968, 0.006, 0.6293], ["Ga", 0.6671, 0.3392, 0.6256], ["Ga", 0.8251, 0.6705, 0.6273], ["Ga", 0.8282, 0.1719, 0.6229], ["N", 0.1652, 0.6724, 0.6124], ["N", 0.3267, 0.0014, 0.6153], ["N", 0.1639, 0.1673, 0.6129], ["N", 0.3261, 0.504, 0.6132], ["N", 0.4965, 0.8389, 0.6139], ["N", 0.4982, 0.3387, 0.6132], ["N", 0.6586, 0.6699, 0.613], ["N", 0.8316, 0.0039, 0.6122], ["N", 0.6586, 0.1684, 0.6117], ["N", 0.832, 0.5071, 0.6128], ["N", 0.9936, 0.8342, 0.6127], ["N", 0.9969, 0.338, 0.6113], ["Ga", 0.1671, 0.6679, 0.5688], ["Ga", 0.3325, 0.0001, 0.5702], ["Ga", 0.1666, 0.1664, 0.5691], ["Ga", 0.3326, 0.5009, 0.5693], ["Ga", 0.4994, 0.8343, 0.5695], ["Ga", 0.4995, 0.334, 0.5692], ["Ga", 0.6656, 0.6668, 0.5691], ["Ga", 0.8334, 0.9998, 0.5685], ["Ga", 0.6645, 0.1662, 0.5684], ["Ga", 0.8332, 0.5012, 0.5688], ["Ga", 0.9995, 0.8332, 0.5691], ["Ga", 0.0005, 0.3343, 0.5681], ["N", 0.0, 0.5, 0.5548], ["N", 0.1667, 0.8333, 0.5548], ["N", 0.0, 0.0, 0.5548], ["N", 0.1667, 0.3333, 0.5548], ["N", 0.3333, 0.6667, 0.5548], ["N", 0.3333, 0.1667, 0.5548], ["N", 0.5, 0.5, 0.5548], ["N", 0.6667, 0.8333, 0.5548], ["N", 0.5, 0.0, 0.5548], ["N", 0.6667, 0.3333, 0.5548], ["N", 0.8333, 0.6667, 0.5548], ["N", 0.8333, 0.1667, 0.5548], ["Ga", 0.0, 0.5, 0.511], ["Ga", 0.1667, 0.8333, 0.511], ["Ga", 0.0, 0.0, 0.511], ["Ga", 0.1667, 0.3333, 0.511], ["Ga", 0.3333, 0.6667, 0.511], ["Ga", 0.3333, 0.1667, 0.511], ["Ga", 0.5, 0.5, 0.511], ["Ga", 0.6667, 0.8333, 0.511], ["Ga", 0.5, 0.0, 0.511], ["Ga", 0.6667, 0.3333, 0.511], ["Ga", 0.8333, 0.6667, 0.511], ["Ga", 0.8333, 0.1667, 0.511], ["N", 0.1667, 0.6667, 0.4967], ["N", 0.3333, 1.0, 0.4967], ["N", 0.1667, 0.1667, 0.4967], ["N", 0.3333, 0.5, 0.4967], ["N", 0.5, 0.8333, 0.4967], ["N", 0.5, 0.3333, 0.4967], ["N", 0.6667, 0.6667, 0.4967], ["N", 0.8333, 1.0, 0.4967], ["N", 0.6667, 0.1667, 0.4967], ["N", 0.8333, 0.5, 0.4967], ["N", 0.0, 0.8333, 0.4967], ["N", 1.0, 0.3333, 0.4967], ["Ga", 0.1667, 0.6667, 0.453], ["Ga", 0.3333, 1.0, 0.453], ["Ga", 0.1667, 0.1667, 0.453], ["Ga", 0.3333, 0.5, 0.453], ["Ga", 0.5, 0.8333, 0.453], ["Ga", 0.5, 0.3333, 0.453], ["Ga", 0.6667, 0.6667, 0.453], ["Ga", 0.8333, 1.0, 0.453], ["Ga", 0.6667, 0.1667, 0.453], ["Ga", 0.8333, 0.5, 0.453], ["Ga", 0.0, 0.8333, 0.453], ["Ga", 1.0, 0.3333, 0.453], ["N", 0.0, 0.5, 0.4387], ["N", 0.1667, 0.8333, 0.4387], ["N", 0.0, 0.0, 0.4387], ["N", 0.1667, 0.3333, 0.4387], ["N", 0.3333, 0.6667, 0.4387], ["N", 0.3333, 0.1667, 0.4387], ["N", 0.5, 0.5, 0.4387], ["N", 0.6667, 0.8333, 0.4387], ["N", 0.5, 0.0, 0.4387], ["N", 0.6667, 0.3333, 0.4387], ["N", 0.8333, 0.6667, 0.4387], ["N", 0.8333, 0.1667, 0.4387], ["Ga", 0.0, 0.5, 0.3949], ["Ga", 0.1667, 0.8333, 0.3949], ["Ga", 0.0, 0.0, 0.3949], ["Ga", 0.1667, 0.3333, 0.3949], ["Ga", 0.3333, 0.6667, 0.3949], ["Ga", 0.3333, 0.1667, 0.3949], ["Ga", 0.5, 0.5, 0.3949], ["Ga", 0.6667, 0.8333, 0.3949], ["Ga", 0.5, 0.0, 0.3949], ["Ga", 0.6667, 0.3333, 0.3949], ["Ga", 0.8333, 0.6667, 0.3949], ["Ga", 0.8333, 0.1667, 0.3949], ["N", 0.1667, 0.6667, 0.3806], ["N", 0.3333, 1.0, 0.3806], ["N", 0.1667, 0.1667, 0.3806], ["N", 0.3333, 0.5, 0.3806], ["N", 0.5, 0.8333, 0.3806], ["N", 0.5, 0.3333, 0.3806], ["N", 0.6667, 0.6667, 0.3806], ["N", 0.8333, 1.0, 0.3806], ["N", 0.6667, 0.1667, 0.3806], ["N", 0.8333, 0.5, 0.3806], ["N", 0.0, 0.8333, 0.3806], ["N", 1.0, 0.3333, 0.3806], ["H", 0.3333, 1.0, 0.3578], ["H", 0.1667, 0.1667, 0.3578], ["H", 0.3333, 0.5, 0.3578], ["H", 0.5, 0.8333, 0.3578], ["H", 0.6667, 0.6667, 0.3578], ["H", 0.6667, 0.1667, 0.3578], ["H", 0.8333, 0.5, 0.3578], ["H", 0.0, 0.8333, 0.3578], ["H", 1.0, 0.3333, 0.3578], ["Ga", 0.0052, 0.4989, 0.9982], ["Ga", 0.1695, 0.8355, 0.0008], ["Ga", 0.0001, 0.9979, 0.9999], ["Ga", 0.1703, 0.3342, 0.9995], ["Ga", 0.3348, 0.6668, 0.0016], ["Ga", 0.3377, 0.1694, 0.0017], ["Ga", 0.5047, 0.5006, 0.0011], ["Ga", 0.6661, 0.8335, 0.0016], ["Ga", 0.5035, 0.002, 0.0001], ["Ga", 0.6728, 0.334, 0.0006], ["Ga", 0.8385, 0.664, 0.0016], ["Ga", 0.8384, 0.1686, 0.999], ["N", 0.1683, 0.6667, 0.0143], ["N", 0.3383, 0.0028, 0.0148], ["N", 0.168, 0.1659, 0.0141], ["N", 0.3381, 0.5016, 0.0147], ["N", 0.5006, 0.8337, 0.0147], ["N", 0.506, 0.3345, 0.0145], ["N", 0.6706, 0.6675, 0.0145], ["N", 0.8344, 0.0008, 0.014], ["N", 0.6713, 0.1679, 0.0141], ["N", 0.8383, 0.4981, 0.0143], ["N", 0.0017, 0.8327, 0.0153], ["N", 0.0033, 0.3336, 0.0143], ["Ga", 0.1662, 0.6662, 0.058], ["Ga", 0.3341, 0.0002, 0.0583], ["Ga", 0.1665, 0.1667, 0.0579], ["Ga", 0.3336, 0.5, 0.0582], ["Ga", 0.4999, 0.8335, 0.0584], ["Ga", 0.501, 0.3335, 0.0584], ["Ga", 0.6673, 0.6668, 0.0583], ["Ga", 0.834, 0.0008, 0.0579], ["Ga", 0.6677, 0.1668, 0.0579], ["Ga", 0.8345, 0.4996, 0.0581], ["Ga", 0.0004, 0.8335, 0.0585], ["Ga", 0.0003, 0.3336, 0.0577], ["N", 0.0, 0.5, 0.0724], ["N", 0.1667, 0.8333, 0.0724], ["N", 0.0, 0.0, 0.0724], ["N", 0.1667, 0.3333, 0.0724], ["N", 0.3333, 0.6667, 0.0724], ["N", 0.3333, 0.1667, 0.0724], ["N", 0.5, 0.5, 0.0724], ["N", 0.6667, 0.8333, 0.0724], ["N", 0.5, 0.0, 0.0724], ["N", 0.6667, 0.3333, 0.0724], ["N", 0.8333, 0.6667, 0.0724], ["N", 0.8333, 0.1667, 0.0724], ["Ga", 0.0, 0.5, 0.1161], ["Ga", 0.1667, 0.8333, 0.1161], ["Ga", 0.0, 0.0, 0.1161], ["Ga", 0.1667, 0.3333, 0.1161], ["Ga", 0.3333, 0.6667, 0.1161], ["Ga", 0.3333, 0.1667, 0.1161], ["Ga", 0.5, 0.5, 0.1161], ["Ga", 0.6667, 0.8333, 0.1161], ["Ga", 0.5, 0.0, 0.1161], ["Ga", 0.6667, 0.3333, 0.1161], ["Ga", 0.8333, 0.6667, 0.1161], ["Ga", 0.8333, 0.1667, 0.1161], ["N", 0.1667, 0.6667, 0.1304], ["N", 0.3333, 1.0, 0.1304], ["N", 0.1667, 0.1667, 0.1304], ["N", 0.3333, 0.5, 0.1304], ["N", 0.5, 0.8333, 0.1304], ["N", 0.5, 0.3333, 0.1304], ["N", 0.6667, 0.6667, 0.1304], ["N", 0.8333, 1.0, 0.1304], ["N", 0.6667, 0.1667, 0.1304], ["N", 0.8333, 0.5, 0.1304], ["N", 0.0, 0.8333, 0.1304], ["N", 1.0, 0.3333, 0.1304], ["Ga", 0.1667, 0.6667, 0.1741], ["Ga", 0.3333, 1.0, 0.1741], ["Ga", 0.1667, 0.1667, 0.1741], ["Ga", 0.3333, 0.5, 0.1741], ["Ga", 0.5, 0.8333, 0.1741], ["Ga", 0.5, 0.3333, 0.1741], ["Ga", 0.6667, 0.6667, 0.1741], ["Ga", 0.8333, 1.0, 0.1741], ["Ga", 0.6667, 0.1667, 0.1741], ["Ga", 0.8333, 0.5, 0.1741], ["Ga", 0.0, 0.8333, 0.1741], ["Ga", 1.0, 0.3333, 0.1741], ["N", 0.0, 0.5, 0.1885], ["N", 0.1667, 0.8333, 0.1885], ["N", 0.0, 0.0, 0.1885], ["N", 0.1667, 0.3333, 0.1885], ["N", 0.3333, 0.6667, 0.1885], ["N", 0.3333, 0.1667, 0.1885], ["N", 0.5, 0.5, 0.1885], ["N", 0.6667, 0.8333, 0.1885], ["N", 0.5, 0.0, 0.1885], ["N", 0.6667, 0.3333, 0.1885], ["N", 0.8333, 0.6667, 0.1885], ["N", 0.8333, 0.1667, 0.1885], ["Ga", 0.0, 0.5, 0.2322], ["Ga", 0.1667, 0.8333, 0.2322], ["Ga", 0.0, 0.0, 0.2322], ["Ga", 0.1667, 0.3333, 0.2322], ["Ga", 0.3333, 0.6667, 0.2322], ["Ga", 0.3333, 0.1667, 0.2322], ["Ga", 0.5, 0.5, 0.2322], ["Ga", 0.6667, 0.8333, 0.2322], ["Ga", 0.5, 0.0, 0.2322], ["Ga", 0.6667, 0.3333, 0.2322], ["Ga", 0.8333, 0.6667, 0.2322], ["Ga", 0.8333, 0.1667, 0.2322], ["N", 0.1667, 0.6667, 0.2465], ["N", 0.3333, 1.0, 0.2465], ["N", 0.1667, 0.1667, 0.2465], ["N", 0.3333, 0.5, 0.2465], ["N", 0.5, 0.8333, 0.2465], ["N", 0.5, 0.3333, 0.2465], ["N", 0.6667, 0.6667, 0.2465], ["N", 0.8333, 1.0, 0.2465], ["N", 0.6667, 0.1667, 0.2465], ["N", 0.8333, 0.5, 0.2465], ["N", 0.0, 0.8333, 0.2465], ["N", 1.0, 0.3333, 0.2465], ["H", 0.3333, 1.0, 0.2693], ["H", 0.1667, 0.1667, 0.2693], ["H", 0.3333, 0.5, 0.2693], ["H", 0.5, 0.8333, 0.2693], ["H", 0.6667, 0.6667, 0.2693], ["H", 0.6667, 0.1667, 0.2693], ["H", 0.8333, 0.5, 0.2693], ["H", 0.0, 0.8333, 0.2693], ["H", 1.0, 0.3333, 0.2693], ["O", 0.8259, 0.1833, 0.664], ["N", 0.5717, 0.2673, 0.7781], ["O", 0.7025, 0.7339, 0.8404], ["O", 0.3246, 0.7057, 0.6696], ["O", 0.6765, 0.3341, 0.957], ["N", 0.6281, 0.9943, 0.9019], ["Zr", 0.9497, 0.8113, 0.6976], ["Zr", 0.1751, 0.0105, 0.9391], ["N", 0.2543, 0.4738, 0.7243], ["Zr", 0.8604, 0.3456, 0.6922], ["O", 0.4197, 0.9409, 0.7829], ["N", 0.9906, 0.9732, 0.9574], ["Zr", 0.3746, 0.3493, 0.8612], ["O", 0.0987, 0.8011, 0.7248], ["N", 0.0076, 0.5023, 0.9555], ["N", 0.8893, 0.9361, 0.7246], ["O", 0.1254, 0.9708, 0.8958], ["Zr", 0.5098, 0.3264, 0.9321], ["O", 0.6974, 0.0288, 0.7784], ["Zr", 0.6772, 0.8826, 0.8726], ["Zr", 0.3462, 0.5019, 0.9357], ["O", 0.8049, 0.8137, 0.8956], ["O", 0.1625, 0.6541, 0.8497], ["Sc", 0.5069, 0.8451, 0.933], ["Zr", 0.119, 0.8005, 0.8702], ["Zr", 0.2701, 0.9124, 0.7528], ["O", 0.045, 0.1902, 0.9024], ["Zr", 0.0736, 0.3835, 0.7457], ["N", 0.7082, 0.2922, 0.725], ["N", 0.2136, 0.0442, 0.7773], ["Sc", 0.5559, 0.9431, 0.8111], ["O", 0.4995, 0.4842, 0.9593], ["O", 0.5077, 0.1739, 0.9071], ["O", 0.1983, 0.512, 0.907], ["O", 0.8293, 0.6511, 0.9596], ["O", 0.004, 0.669, 0.9073], ["O", 0.3787, 0.4079, 0.787], ["O", 0.7964, 0.6383, 0.7236], ["O", 0.8757, 0.8951, 0.7826], ["Zr", 0.514, 0.2052, 0.6929], ["Zr", 0.182, 0.3605, 0.8096], ["Sc", 0.3799, 0.255, 0.7574], ["O", 0.9727, 0.9802, 0.6683], ["O", 0.376, 0.3643, 0.9063], ["O", 0.5893, 0.4598, 0.8483], ["Zr", 0.1759, 0.6947, 0.9345], ["O", 0.2963, 0.9406, 0.8479], ["Sc", 0.4721, 0.0149, 0.8755], ["O", 0.9113, 0.6552, 0.8507], ["N", 0.4192, 0.0766, 0.7306], ["O", 0.6798, 0.5006, 0.909], ["O", 0.1492, 0.3086, 0.6667], ["N", 0.8465, 0.3262, 0.9027], ["Zr", 0.0494, 0.0631, 0.7571], ["Zr", 0.6231, 0.3112, 0.8212], ["O", 0.5335, 0.0057, 0.9595], ["Zr", 0.0231, 0.065, 0.8689], ["Zr", 0.038, 0.5458, 0.8154], ["O", 0.6592, 0.8205, 0.9591], ["Zr", 0.8535, 0.4902, 0.9285], ["N", 0.1631, 0.5186, 0.7847], ["O", 0.4674, 0.5042, 0.6687], ["O", 0.8333, 0.3988, 0.8267], ["N", 0.1834, 0.2007, 0.8418], ["O", 0.4224, 0.2117, 0.839], ["N", 0.5545, 0.72, 0.7243], ["Sc", 0.5407, 0.5807, 0.8103], ["O", 0.325, 0.7683, 0.7283], ["Zr", 0.3262, 0.6472, 0.8718], ["O", 0.0115, 0.5095, 0.6667], ["Zr", 0.2962, 0.3489, 0.6953], ["O", 0.9363, 0.2296, 0.7156], ["N", 0.0565, 0.2267, 0.7766], ["O", 0.7973, 0.6813, 0.6683], ["Zr", 0.8783, 0.7418, 0.8064], ["N", 0.7093, 0.5668, 0.7906], ["O", 0.6674, 0.8703, 0.6686], ["Sc", 0.677, 0.1572, 0.9311], ["N", 0.841, 0.0516, 0.8545], ["O", 0.3461, 0.1791, 0.959], ["O", 0.6655, 0.9975, 0.7213], ["O", 0.0452, 0.9128, 0.8402], ["N", 0.1832, 0.3575, 0.958], ["Zr", 0.7429, 0.6219, 0.8714], ["N", 0.516, 0.3971, 0.7234], ["Zr", 0.8513, 0.0447, 0.691], ["Zr", 0.6956, 0.4578, 0.7484], ["O", 0.8476, 0.1835, 0.9571], ["O", 0.0353, 0.3642, 0.8382], ["O", 0.3572, 0.2065, 0.6698], ["O", 0.0005, 0.5042, 0.7233], ["O", 0.342, 0.6756, 0.9582], ["Zr", 0.1491, 0.6668, 0.6967], ["N", 0.184, 0.8529, 0.9589], ["O", 0.2113, 0.1916, 0.7276], ["O", 0.0315, 0.7058, 0.794], ["O", 0.5003, 0.022, 0.6718], ["N", 0.6267, 0.1343, 0.8403], ["Zr", 0.8361, 0.2416, 0.8574], ["O", 0.5396, 0.7425, 0.7866], ["N", 0.3073, 0.8128, 0.8998], ["O", 0.493, 0.8309, 0.8502], ["N", 0.3591, 0.5093, 0.844], ["Sc", 0.3742, 0.6322, 0.753], ["Zr", 0.604, 0.1249, 0.7535], ["Zr", 0.818, 0.8086, 0.941], ["O", 0.4901, 0.687, 0.9028], ["Zr", 0.0159, 0.3161, 0.9301], ["O", 0.6879, 0.3379, 0.6672], ["Zr", 0.7055, 0.8712, 0.7542], ["Zr", 0.2384, 0.057, 0.8228], ["O", 0.106, 0.7934, 0.6692], ["Zr", 0.5029, 0.8418, 0.6957], ["Sc", 0.6208, 0.6018, 0.6987]]}, "structure_after_r2scan": {"lattice_angstrom": [[9.567, 5.524, 0.0], [-9.567, 5.524, 0.0], [0.0, 0.0, 44.74]], "sites_fractional": [["Ga", 0.9996, 0.5034, 0.6252], ["Ga", 0.1567, 0.8297, 0.6281], ["Ga", 0.9975, 0.9995, 0.6268], ["Ga", 0.1608, 0.3321, 0.6268], ["Ga", 0.3293, 0.6701, 0.6277], ["Ga", 0.3321, 0.1703, 0.6283], ["Ga", 0.4924, 0.5006, 0.6275], ["Ga", 0.6648, 0.8374, 0.6269], ["Ga", 0.4976, 0.0033, 0.6294], ["Ga", 0.668, 0.3364, 0.6263], ["Ga", 0.8257, 0.6686, 0.6274], ["Ga", 0.8292, 0.1694, 0.6233], ["N", 0.1655, 0.6701, 0.6123], ["N", 0.3275, 0.9991, 0.615], ["N", 0.1649, 0.1657, 0.613], ["N", 0.3273, 0.5024, 0.6132], ["N", 0.4972, 0.8369, 0.6137], ["N", 0.4995, 0.3367, 0.6132], ["N", 0.6591, 0.6679, 0.613], ["N", 0.8319, 0.0016, 0.6122], ["N", 0.66, 0.1665, 0.6118], ["N", 0.8321, 0.505, 0.6128], ["N", 0.9939, 0.8324, 0.6125], ["N", 0.998, 0.336, 0.6114], ["Ga", 0.1672, 0.6677, 0.569], ["Ga", 0.3326, 0.9998, 0.5703], ["Ga", 0.1667, 0.1663, 0.5694], ["Ga", 0.3326, 0.5007, 0.5695], ["Ga", 0.4996, 0.8342, 0.5697], ["Ga", 0.4998, 0.3339, 0.5695], ["Ga", 0.6655, 0.6667, 0.5694], ["Ga", 0.8334, 0.9996, 0.5688], ["Ga", 0.6647, 0.1661, 0.5687], ["Ga", 0.8331, 0.501, 0.5691], ["Ga", 0.9994, 0.8331, 0.5692], ["Ga", 0.0006, 0.3341, 0.5684], ["N", 0.0, 0.5, 0.5548], ["N", 0.1667, 0.8333, 0.5548], ["N", 0.0, 0.0, 0.5548], ["N", 0.1667, 0.3333, 0.5548], ["N", 0.3333, 0.6667, 0.5548], ["N", 0.3333, 0.1667, 0.5548], ["N", 0.5, 0.5, 0.5548], ["N", 0.6667, 0.8333, 0.5548], ["N", 0.5, 0.0, 0.5548], ["N", 0.6667, 0.3333, 0.5548], ["N", 0.8333, 0.6667, 0.5548], ["N", 0.8333, 0.1667, 0.5548], ["Ga", 0.0, 0.5, 0.511], ["Ga", 0.1667, 0.8333, 0.511], ["Ga", 0.0, 0.0, 0.511], ["Ga", 0.1667, 0.3333, 0.511], ["Ga", 0.3333, 0.6667, 0.511], ["Ga", 0.3333, 0.1667, 0.511], ["Ga", 0.5, 0.5, 0.511], ["Ga", 0.6667, 0.8333, 0.511], ["Ga", 0.5, 0.0, 0.511], ["Ga", 0.6667, 0.3333, 0.511], ["Ga", 0.8333, 0.6667, 0.511], ["Ga", 0.8333, 0.1667, 0.511], ["N", 0.1667, 0.6667, 0.4967], ["N", 0.3333, 1.0, 0.4967], ["N", 0.1667, 0.1667, 0.4967], ["N", 0.3333, 0.5, 0.4967], ["N", 0.5, 0.8333, 0.4967], ["N", 0.5, 0.3333, 0.4967], ["N", 0.6667, 0.6667, 0.4967], ["N", 0.8333, 1.0, 0.4967], ["N", 0.6667, 0.1667, 0.4967], ["N", 0.8333, 0.5, 0.4967], ["N", 0.0, 0.8333, 0.4967], ["N", 1.0, 0.3333, 0.4967], ["Ga", 0.1667, 0.6667, 0.453], ["Ga", 0.3333, 1.0, 0.453], ["Ga", 0.1667, 0.1667, 0.453], ["Ga", 0.3333, 0.5, 0.453], ["Ga", 0.5, 0.8333, 0.453], ["Ga", 0.5, 0.3333, 0.453], ["Ga", 0.6667, 0.6667, 0.453], ["Ga", 0.8333, 1.0, 0.453], ["Ga", 0.6667, 0.1667, 0.453], ["Ga", 0.8333, 0.5, 0.453], ["Ga", 0.0, 0.8333, 0.453], ["Ga", 1.0, 0.3333, 0.453], ["N", 0.0, 0.5, 0.4387], ["N", 0.1667, 0.8333, 0.4387], ["N", 0.0, 0.0, 0.4387], ["N", 0.1667, 0.3333, 0.4387], ["N", 0.3333, 0.6667, 0.4387], ["N", 0.3333, 0.1667, 0.4387], ["N", 0.5, 0.5, 0.4387], ["N", 0.6667, 0.8333, 0.4387], ["N", 0.5, 0.0, 0.4387], ["N", 0.6667, 0.3333, 0.4387], ["N", 0.8333, 0.6667, 0.4387], ["N", 0.8333, 0.1667, 0.4387], ["Ga", 0.0, 0.5, 0.3949], ["Ga", 0.1667, 0.8333, 0.3949], ["Ga", 0.0, 0.0, 0.3949], ["Ga", 0.1667, 0.3333, 0.3949], ["Ga", 0.3333, 0.6667, 0.3949], ["Ga", 0.3333, 0.1667, 0.3949], ["Ga", 0.5, 0.5, 0.3949], ["Ga", 0.6667, 0.8333, 0.3949], ["Ga", 0.5, 0.0, 0.3949], ["Ga", 0.6667, 0.3333, 0.3949], ["Ga", 0.8333, 0.6667, 0.3949], ["Ga", 0.8333, 0.1667, 0.3949], ["N", 0.1667, 0.6667, 0.3806], ["N", 0.3333, 1.0, 0.3806], ["N", 0.1667, 0.1667, 0.3806], ["N", 0.3333, 0.5, 0.3806], ["N", 0.5, 0.8333, 0.3806], ["N", 0.5, 0.3333, 0.3806], ["N", 0.6667, 0.6667, 0.3806], ["N", 0.8333, 1.0, 0.3806], ["N", 0.6667, 0.1667, 0.3806], ["N", 0.8333, 0.5, 0.3806], ["N", 0.0, 0.8333, 0.3806], ["N", 1.0, 0.3333, 0.3806], ["H", 0.3333, 1.0, 0.3578], ["H", 0.1667, 0.1667, 0.3578], ["H", 0.3333, 0.5, 0.3578], ["H", 0.5, 0.8333, 0.3578], ["H", 0.6667, 0.6667, 0.3578], ["H", 0.6667, 0.1667, 0.3578], ["H", 0.8333, 0.5, 0.3578], ["H", 0.0, 0.8333, 0.3578], ["H", 1.0, 0.3333, 0.3578], ["Ga", 0.0054, 0.4966, 0.9978], ["Ga", 0.1698, 0.8332, 0.0004], ["Ga", 0.0008, 0.996, 0.9993], ["Ga", 0.1702, 0.3319, 0.999], ["Ga", 0.3359, 0.6652, 0.0013], ["Ga", 0.3378, 0.1671, 0.0015], ["Ga", 0.5053, 0.4986, 0.0008], ["Ga", 0.6668, 0.8319, 0.0011], ["Ga", 0.5041, 0.9997, 0.9996], ["Ga", 0.6731, 0.3317, 0.0003], ["Ga", 0.839, 0.6625, 0.0012], ["Ga", 0.8389, 0.1666, 0.9987], ["N", 0.1691, 0.6647, 0.0142], ["N", 0.3389, 0.0008, 0.0146], ["N", 0.1684, 0.164, 0.014], ["N", 0.3386, 0.4998, 0.0145], ["N", 0.5016, 0.8322, 0.0147], ["N", 0.5064, 0.3325, 0.0144], ["N", 0.6712, 0.666, 0.0144], ["N", 0.8351, 0.999, 0.0138], ["N", 0.6718, 0.1659, 0.0139], ["N", 0.8384, 0.4964, 0.0142], ["N", 0.0023, 0.8309, 0.0152], ["N", 0.0036, 0.3316, 0.0142], ["Ga", 0.1663, 0.666, 0.0578], ["Ga", 0.3342, 0.9999, 0.058], ["Ga", 0.1663, 0.1664, 0.0577], ["Ga", 0.3335, 0.4998, 0.058], ["Ga", 0.5, 0.8334, 0.0582], ["Ga", 0.5011, 0.3333, 0.0582], ["Ga", 0.6673, 0.6667, 0.0581], ["Ga", 0.834, 0.0007, 0.0577], ["Ga", 0.6677, 0.1666, 0.0576], ["Ga", 0.8345, 0.4995, 0.0579], ["Ga", 0.0004, 0.8334, 0.0582], ["Ga", 0.0004, 0.3334, 0.0575], ["N", 0.0, 0.5, 0.0724], ["N", 0.1667, 0.8333, 0.0724], ["N", 0.0, 0.0, 0.0724], ["N", 0.1667, 0.3333, 0.0724], ["N", 0.3333, 0.6667, 0.0724], ["N", 0.3333, 0.1667, 0.0724], ["N", 0.5, 0.5, 0.0724], ["N", 0.6667, 0.8333, 0.0724], ["N", 0.5, 0.0, 0.0724], ["N", 0.6667, 0.3333, 0.0724], ["N", 0.8333, 0.6667, 0.0724], ["N", 0.8333, 0.1667, 0.0724], ["Ga", 0.0, 0.5, 0.1161], ["Ga", 0.1667, 0.8333, 0.1161], ["Ga", 0.0, 0.0, 0.1161], ["Ga", 0.1667, 0.3333, 0.1161], ["Ga", 0.3333, 0.6667, 0.1161], ["Ga", 0.3333, 0.1667, 0.1161], ["Ga", 0.5, 0.5, 0.1161], ["Ga", 0.6667, 0.8333, 0.1161], ["Ga", 0.5, 0.0, 0.1161], ["Ga", 0.6667, 0.3333, 0.1161], ["Ga", 0.8333, 0.6667, 0.1161], ["Ga", 0.8333, 0.1667, 0.1161], ["N", 0.1667, 0.6667, 0.1304], ["N", 0.3333, 1.0, 0.1304], ["N", 0.1667, 0.1667, 0.1304], ["N", 0.3333, 0.5, 0.1304], ["N", 0.5, 0.8333, 0.1304], ["N", 0.5, 0.3333, 0.1304], ["N", 0.6667, 0.6667, 0.1304], ["N", 0.8333, 1.0, 0.1304], ["N", 0.6667, 0.1667, 0.1304], ["N", 0.8333, 0.5, 0.1304], ["N", 0.0, 0.8333, 0.1304], ["N", 1.0, 0.3333, 0.1304], ["Ga", 0.1667, 0.6667, 0.1741], ["Ga", 0.3333, 1.0, 0.1741], ["Ga", 0.1667, 0.1667, 0.1741], ["Ga", 0.3333, 0.5, 0.1741], ["Ga", 0.5, 0.8333, 0.1741], ["Ga", 0.5, 0.3333, 0.1741], ["Ga", 0.6667, 0.6667, 0.1741], ["Ga", 0.8333, 1.0, 0.1741], ["Ga", 0.6667, 0.1667, 0.1741], ["Ga", 0.8333, 0.5, 0.1741], ["Ga", 0.0, 0.8333, 0.1741], ["Ga", 1.0, 0.3333, 0.1741], ["N", 0.0, 0.5, 0.1885], ["N", 0.1667, 0.8333, 0.1885], ["N", 0.0, 0.0, 0.1885], ["N", 0.1667, 0.3333, 0.1885], ["N", 0.3333, 0.6667, 0.1885], ["N", 0.3333, 0.1667, 0.1885], ["N", 0.5, 0.5, 0.1885], ["N", 0.6667, 0.8333, 0.1885], ["N", 0.5, 0.0, 0.1885], ["N", 0.6667, 0.3333, 0.1885], ["N", 0.8333, 0.6667, 0.1885], ["N", 0.8333, 0.1667, 0.1885], ["Ga", 0.0, 0.5, 0.2322], ["Ga", 0.1667, 0.8333, 0.2322], ["Ga", 0.0, 0.0, 0.2322], ["Ga", 0.1667, 0.3333, 0.2322], ["Ga", 0.3333, 0.6667, 0.2322], ["Ga", 0.3333, 0.1667, 0.2322], ["Ga", 0.5, 0.5, 0.2322], ["Ga", 0.6667, 0.8333, 0.2322], ["Ga", 0.5, 0.0, 0.2322], ["Ga", 0.6667, 0.3333, 0.2322], ["Ga", 0.8333, 0.6667, 0.2322], ["Ga", 0.8333, 0.1667, 0.2322], ["N", 0.1667, 0.6667, 0.2465], ["N", 0.3333, 1.0, 0.2465], ["N", 0.1667, 0.1667, 0.2465], ["N", 0.3333, 0.5, 0.2465], ["N", 0.5, 0.8333, 0.2465], ["N", 0.5, 0.3333, 0.2465], ["N", 0.6667, 0.6667, 0.2465], ["N", 0.8333, 1.0, 0.2465], ["N", 0.6667, 0.1667, 0.2465], ["N", 0.8333, 0.5, 0.2465], ["N", 0.0, 0.8333, 0.2465], ["N", 1.0, 0.3333, 0.2465], ["H", 0.3333, 1.0, 0.2693], ["H", 0.1667, 0.1667, 0.2693], ["H", 0.3333, 0.5, 0.2693], ["H", 0.5, 0.8333, 0.2693], ["H", 0.6667, 0.6667, 0.2693], ["H", 0.6667, 0.1667, 0.2693], ["H", 0.8333, 0.5, 0.2693], ["H", 0.0, 0.8333, 0.2693], ["H", 1.0, 0.3333, 0.2693], ["O", 0.8318, 0.1788, 0.6641], ["N", 0.5715, 0.258, 0.7779], ["O", 0.7035, 0.7212, 0.8402], ["O", 0.3258, 0.7024, 0.6692], ["O", 0.6773, 0.3275, 0.9571], ["N", 0.6284, 0.987, 0.9012], ["Zr", 0.9499, 0.8043, 0.6976], ["Zr", 0.1764, 0.005, 0.9389], ["N", 0.2636, 0.4608, 0.7263], ["Zr", 0.865, 0.3402, 0.6927], ["O", 0.4209, 0.9251, 0.7823], ["N", 0.9916, 0.9679, 0.957], ["Zr", 0.3754, 0.337, 0.8618], ["O", 0.1009, 0.7946, 0.7241], ["N", 0.0087, 0.4956, 0.9554], ["N", 0.8908, 0.9273, 0.7244], ["O", 0.1256, 0.9595, 0.8958], ["Zr", 0.511, 0.3193, 0.9322], ["O", 0.6994, 0.0176, 0.7783], ["Zr", 0.6754, 0.8701, 0.8724], ["Zr", 0.3474, 0.495, 0.9355], ["O", 0.8077, 0.8057, 0.895], ["O", 0.1625, 0.6414, 0.8498], ["Sc", 0.5033, 0.8386, 0.9324], ["Zr", 0.1203, 0.7883, 0.87], ["Zr", 0.2719, 0.9017, 0.7529], ["O", 0.0398, 0.1791, 0.9013], ["Zr", 0.0799, 0.3744, 0.7463], ["N", 0.7109, 0.2838, 0.7253], ["N", 0.2174, 0.0341, 0.7772], ["Sc", 0.5571, 0.9293, 0.811], ["O", 0.5, 0.4791, 0.9593], ["O", 0.5074, 0.167, 0.9072], ["O", 0.1988, 0.5024, 0.907], ["O", 0.8296, 0.6489, 0.9594], ["O", 0.0047, 0.6576, 0.9068], ["O", 0.3804, 0.3896, 0.7891], ["O", 0.7963, 0.6291, 0.7233], ["O", 0.8787, 0.8827, 0.7822], ["Zr", 0.5165, 0.2002, 0.6938], ["Zr", 0.182, 0.3466, 0.8105], ["Sc", 0.3801, 0.2459, 0.7585], ["O", 0.9724, 0.9752, 0.6681], ["O", 0.3758, 0.3553, 0.9068], ["O", 0.59, 0.4488, 0.848], ["Zr", 0.1759, 0.6872, 0.9346], ["O", 0.2963, 0.9259, 0.8472], ["Sc", 0.4715, 0.0095, 0.875], ["O", 0.9117, 0.6416, 0.8501], ["N", 0.4232, 0.0641, 0.7302], ["O", 0.6806, 0.4914, 0.909], ["O", 0.1565, 0.31, 0.6669], ["N", 0.8466, 0.3175, 0.9025], ["Zr", 0.0526, 0.0517, 0.7573], ["Zr", 0.6221, 0.2994, 0.8213], ["O", 0.5334, 0.9993, 0.9592], ["Zr", 0.0199, 0.0501, 0.8686], ["Zr", 0.0369, 0.5317, 0.8158], ["O", 0.6595, 0.8161, 0.9589], ["Zr", 0.8546, 0.4808, 0.9282], ["N", 0.1653, 0.5066, 0.7851], ["O", 0.4691, 0.4979, 0.6686], ["O", 0.8317, 0.3817, 0.8257], ["N", 0.1844, 0.1878, 0.8422], ["O", 0.4241, 0.1961, 0.8408], ["N", 0.5556, 0.7141, 0.7242], ["Sc", 0.5409, 0.5685, 0.8107], ["O", 0.3243, 0.7576, 0.7275], ["Zr", 0.3264, 0.6362, 0.8715], ["O", 0.0106, 0.5056, 0.6664], ["Zr", 0.3, 0.339, 0.6958], ["O", 0.9399, 0.2232, 0.7157], ["N", 0.062, 0.2162, 0.7764], ["O", 0.7969, 0.6762, 0.6681], ["Zr", 0.8798, 0.7293, 0.8062], ["N", 0.7091, 0.5564, 0.7901], ["O", 0.6658, 0.8646, 0.6685], ["Sc", 0.6783, 0.1492, 0.9308], ["N", 0.8381, 0.036, 0.8531], ["O", 0.3465, 0.1719, 0.9592], ["O", 0.6688, 0.99, 0.7212], ["O", 0.0462, 0.9009, 0.84], ["N", 0.1827, 0.3493, 0.9576], ["Zr", 0.7448, 0.6113, 0.8711], ["N", 0.5164, 0.3851, 0.7225], ["Zr", 0.8502, 0.0374, 0.6917], ["Zr", 0.6953, 0.4487, 0.7485], ["O", 0.8487, 0.1774, 0.9571], ["O", 0.0341, 0.3498, 0.8381], ["O", 0.3599, 0.1989, 0.6696], ["O", 0.0101, 0.4975, 0.7228], ["O", 0.3422, 0.6692, 0.9583], ["Zr", 0.1497, 0.6627, 0.6963], ["N", 0.1841, 0.8466, 0.9586], ["O", 0.2139, 0.1774, 0.7271], ["O", 0.0309, 0.6907, 0.7936], ["O", 0.5033, 0.0175, 0.6713], ["N", 0.6264, 0.121, 0.8395], ["Zr", 0.8346, 0.2261, 0.8572], ["O", 0.5417, 0.731, 0.7866], ["N", 0.3084, 0.8038, 0.8997], ["O", 0.4925, 0.816, 0.8498], ["N", 0.3592, 0.4968, 0.8444], ["Sc", 0.3777, 0.6289, 0.7534], ["Zr", 0.6058, 0.1154, 0.7541], ["Zr", 0.8171, 0.804, 0.9406], ["O", 0.4907, 0.6793, 0.9031], ["Zr", 0.0168, 0.3067, 0.9295], ["O", 0.6906, 0.3309, 0.6674], ["Zr", 0.7087, 0.8613, 0.7544], ["Zr", 0.2403, 0.0457, 0.823], ["O", 0.1064, 0.7894, 0.6684], ["Zr", 0.503, 0.8378, 0.6961], ["Sc", 0.621, 0.5941, 0.6988]]}, "definitions": "The barrier for holes is the channel's valence edge less the insulator's, and that for electrons is the insulator's conduction edge less the channel's. By our own rule, the glass's valence edge passes over one filled level for every 20 anions, which in oxides usually puts it 0.2 to 0.7 eV under the highest, and with nitrogen can put it further. Its conduction edge passes over up to as many empty levels that are spread over fewer than ten atoms.", "run_times": ["r²SCAN and HSE06 on the channel's crystal (4 atoms): 11 s on 16 vCPUs (Intel Xeon).", "melt, quench and vibrations of the glass with PET-MAD, 6 runs (106 atoms): 1,430 to 2,281 s each on 4 vCPUs (AMD EPYC, Intel Xeon).", "r²SCAN relaxation of the glass in the DFT code, 6 runs (106 atoms): 239 to 864 s each on 16 vCPUs (Intel Xeon).", "levels of the glass in the DFT code, once with HSE06 and twice with dielectric-dependent PBE0, 6 runs (106 atoms): 340 to 555 s each on 16 vCPUs (Intel Xeon).", "melt and quench of the insulator on the channel with PET-MAD, 10 runs (282 atoms): 1,358 to 2,262 s each on 16 vCPUs (AMD EPYC).", "r²SCAN relaxation of the stack in the DFT code, 10 runs (372 atoms): 387 to 664 s each on 16 vCPUs (Intel Xeon)."]}